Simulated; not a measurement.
{"formula": "K2Ca2USe6", "space_group": "C2/m", "property": "Bader charges", "method": {"name": "r²SCAN+rVV10, with Bader's analysis of the density", "program": "our DFT code", "known_error": "In our tests on over 100 crystals, our DFT code's and VASP's mean charges of an element differed by 0.01 e in the median, and by about 0.3 e at most, in perchlorates, where our DFT code's match a calculation with all the electrons."}, "notes": ["A Bader charge is not an oxidation state: in a salt it's usually smaller, and in an alloy it also counts how the atoms share the space.", "Our own script averages the atoms' charges, and gives any maximum of the density on a bond between two like atoms of a non-metal or metalloid to those atoms.", "The values leave out spin–orbit coupling.", "The remaining notes are on the crystal's structure and ground state.", "With spin–orbit coupling a gap in r²SCAN+rVV10 is usually too narrow, so it needn't be nearer the real one than the gap without."], "caution": "The crystal's structure or ground state is in some doubt; see the notes after the results.", "structure": {"cell": {"a": 7.243, "b": 12.372, "c": 8.01, "beta": 108.28}, "sites": [["K", "4g", 0, 0.1745, 0], ["Ca", "4h", 0, 0.3338, 0.5], ["U", "2c", 0, 0, 0.5], ["Se", "4i", 0.2351, 0, 0.2969], ["Se", "8j", 0.2257, 0.1536, 0.7049]], "relaxed_in": "r²SCAN+rVV10", "starting_structure": "a calculated one from the Alexandria database"}, "values": {"mean_charges_e": {"K": 0.81, "Ca": 1.49, "U": 2.02, "Se": -1.1}, "mean_basin_volumes_Å3": {"K": 22.2, "Ca": 13.9, "U": 18.7, "Se": 40.2}}, "ground_state": {"method": "r²SCAN+rVV10", "program": "our DFT code", "energy_above_hull_meV_per_atom": 75, "magnetic_order": "none"}, "notes_on_the_results": {"notes": ["The basins leave out 2% of the cell, where the density is under 0.001 electrons per bohr³.", "The remaining notes are on the crystal's structure and ground state.", "At its size, the gap in r²SCAN+rVV10 is typically 20 to 40% too narrow, by our tests, and can be under half the real one."]}, "run_times": {"this_property": ["Our DFT code, r²SCAN+rVV10 single point with Bader charges (11 atoms, 108 k-points): 26 s on 16 vCPUs (Intel Xeon)."]}}